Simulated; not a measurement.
{"material": "A free film of antipolar orthorhombic (Pbca) ZrO2 with (100) faces, 6 layers of cations thick, at its crystal's own lattice, with 2 × (O added as a peroxide) on each face of the cell", "series": ["A free film of antipolar orthorhombic (Pbca) ZrO2 with (100) faces, 6 layers of cations thick, at its crystal's own lattice, with both faces ended alike. What changes is the ending.", "A free film of ZrO2 with faces that come from the fluorite cube's {100}, 6 layers of cations thick, at its crystal's own lattice, with 2 × (O added as a peroxide) on each face of the cell. What changes is the phase and its face.", "A free film of a compound in the phase antipolar orthorhombic (Pbca) with (100) faces, 6 layers of cations thick, at its crystal's own lattice, with 2 × (O added as a peroxide) on each face of the cell. What changes is the compound.", "A free film of antipolar orthorhombic (Pbca) ZrO2 with (100) faces, 6 layers of cations thick, at its crystal's own lattice, with n × (O added as a peroxide) on each face of the cell. What changes is the number n."], "method": "Plane-wave PAW DFT in VASP 6.6.1, with static nuclei and a 600 eV cutoff, on a neutral periodic film of Zr12O28 with 14 Å of vacuum and a dipole correction. It was cut from the crystal's r²SCAN+rVV10 structure (indexed on a cell of 10.068, 5.263 and 5.085 Å at 90.0°, 90.0° and 90.0°), with a face of 5.085 × 5.263 Å at 90.0°. Energies are on a 2×2 k-mesh that is shifted off Γ. Levels are on a 2×2 one with Γ, which can miss a band's edge, and so are HSE06's energies, as differences from r²SCAN+rVV10's. One-shot HSE06 is HSE06's energy and levels on r²SCAN+rVV10's orbitals, without self-consistency. There is no vibrational energy, substrate or electrode. The learned potential PET-MAD, with an electrostatic term of ours, relaxed 399 arrangements of a face on 1 cut of the crystal, with the inside held, and then 37 whole films. It also relaxed 3 starts made from the forms that like films take at another thickness or strain, in a smaller cell or in a like compound. With steps from PET-MAD, r²SCAN+rVV10 relaxed 1 structure. No larger cell was searched, and no other phase unless this film or a like one fell into it. Every atom was free, with no symmetry. The other functionals' values are single points on that structure and on its crystal's. By our own marks, a film keeps its phase if at most a twentieth of its middle layers' bonds break, as few are new, and as vectors they lie within 0.35 Å of the crystal's on average. A bond that moves by over 1.2 Å counts as broken.", "known_errors": ["We have no measured energy for this sort of ending.", "The crystals' ionisation energies in HSE06, one-shot or self-consistent, against 9 from photoemission on oxides and GaN: 7% off on average (our mark is 10%), and 3 are too large in size; the changes between them are 71% off (mark 50%), and 24 of 27 go the right way. This missed our marks.", "A search with twice the effort, from another seed, found a lower form, by over 0.02 J/m², in 3 of 34 films with an ending or moved ions that keep their phase. The largest gain was 0.09 J/m², or 8% of their mean surface energy.", "The records give the forms so found, but a film with no such start may have missed as much.", "In PBEsol, Quantum ESPRESSO's energies for each area differ from VASP's by 1.1% on average, in 82 of our bare films.", "On average over the 319 of our bare ZrO2 films that had both, one-shot HSE06 differs from self-consistent HSE06 by 0.2% in the energy for each area, +0.05 eV (+0.6%) in the ionisation energy and +0.12 eV (+2.4%) in the gap."], "doubts": ["Some of these results are doubtful; see the notes after them."], "thickness_at_the_crystal's_density_nm": 1.51, "r²SCAN+rVV10_phase": "Of the 40 bonds that its middle has as cut, it has broken 0, and it has made 0 new. As vectors they lie 0.05 Å from the crystal's. The coordination there is 6.8. So it keeps its phase.", "energies": {"about": "The film's energy over that of its crystal and the gases, for the area of its two faces, so it's their mean. The cell takes up 2 O2, as free molecules at 0 K.", "surface_energy_J_per_m2": {"r²SCAN+rVV10": 2.226, "r²SCAN": 2.094, "PBEsol": 1.783, "LDA": 1.681, "one-shot HSE06": 2.094, "HSE06": 2.079, "spread_as_percent_of_the_main_value": 24}, "the_compound's_usual_phase": "monoclinic (P2₁/c)", "the_film's_energy_over_that_phase's_crystal_and_the_gases_meV_per_cation": {"r²SCAN+rVV10": 640.7, "r²SCAN": 622.8, "PBEsol": 537.5, "LDA": 494.5, "one-shot HSE06": 637.3, "HSE06": 633.8}, "its_own_crystal's_part_of_that_meV_per_cation": {"r²SCAN+rVV10": 21.0, "r²SCAN": 39.8, "PBEsol": 41.0, "LDA": 26.4, "one-shot HSE06": 54.5, "HSE06": 55.1}, "coverage": "7.47 × (O added as a peroxide) per nm²", "energy_of_the_change_from_the_bare_film_eV": {"for": "each (O added as a peroxide)", "r²SCAN+rVV10": 0.09, "r²SCAN": 0.181, "PBEsol": 0.048, "LDA": -0.224, "one-shot HSE06": 0.283, "HSE06": 0.273, "methods_agree_on_the_sign": "no"}}, "r²SCAN+rVV10_stress": {"about": "The film's stress beyond its crystal's, as the mean of its two faces. It's positive where a face would shrink, and x is along the cell's first axis.", "surface_stress_N_per_m": {"xx": -1.82, "yy": -0.26, "xy": 0.0}}, "levels_eV": {"the_top's_vacuum_over_the_bottom's": {"r²SCAN+rVV10": 0.0, "r²SCAN": 0.0, "PBEsol": 0.0, "LDA": 0.0, "HSE06": 0.0}, "about_the_edges": "Against the vacuum beside each face. The film's own edges are its last filled and first empty levels, wherever in the film they lie. The crystal's edges are those of the bulk, placed by the mean potential at the middle layers' cations, so they leave out surface states and confinement.", "the_film's_own_edges": {"r²SCAN+rVV10": {"top": {"ionisation_energy": 7.95, "electron_affinity": 5.03}, "bottom": {"ionisation_energy": 7.96, "electron_affinity": 5.03}, "gap": 2.92}, "one-shot HSE06": {"top": {"ionisation_energy": 8.73, "electron_affinity": 4.56}, "bottom": {"ionisation_energy": 8.73, "electron_affinity": 4.57}, "gap": 4.16}, "HSE06": {"top": {"ionisation_energy": 8.77, "electron_affinity": 4.82}, "bottom": {"ionisation_energy": 8.77, "electron_affinity": 4.82}, "gap": 3.95}}, "the_crystal's_edges": {"r²SCAN+rVV10": {"top": {"ionisation_energy": 9.43, "electron_affinity": 5.08}, "bottom": {"ionisation_energy": 9.43, "electron_affinity": 5.08}, "gap": 4.35}, "one-shot HSE06": {"top": {"ionisation_energy": 10.19, "electron_affinity": 4.61}, "bottom": {"ionisation_energy": 10.19, "electron_affinity": 4.62}, "gap": 5.57}, "HSE06": {"top": {"ionisation_energy": 10.36, "electron_affinity": 4.88}, "bottom": {"ionisation_energy": 10.36, "electron_affinity": 4.88}, "gap": 5.48}}, "change_in_the_crystal's_ionisation_energy_from_the_bare_film_as_the_faces'_mean": {"r²SCAN+rVV10": 1.66, "one-shot HSE06": 1.67, "HSE06": 1.83, "methods_agree_on_the_sign": "yes"}, "a_triplet's_energy_over_this_state_in_r²SCAN+rVV10": "about 3.1. "}, "r²SCAN+rVV10_structure": {"about": "Coordinations are Hoppe's effective ones, with their weighted bond lengths. An anion's charge is Bader's, with its hydrogens'. A face's anions are those down to 1.2 Å under its outer layer of cations.", "space_group_within_0.05_A": "P2_1", "its_cut_leaves_two_like_faces": true, "the_crystal": {"coordination": 6.8, "bond_A": 2.151, "bader_charge_e": 2.68, "anions": ["8 O on 3 cations at 2.12 Å, -1.33 e", "8 O on 4 cations at 2.19 Å, -1.35 e"]}, "layers_of_cations_from_the_top": {"coordination": [6.5, 6.7, 6.8, 6.8, 6.7, 6.5], "bond_A": [2.117, 2.148, 2.149, 2.149, 2.148, 2.117], "bader_charge_e": [2.6, 2.68, 2.68, 2.68, 2.68, 2.6]}, "spacings_between_them_A": [2.364, 2.708, 2.33, 2.708, 2.364], "their_changes_from_the_crystal's_percent": [1.7, -0.1, 0.2, -0.1, 1.7], "each_face's_anions_and_any_foreign_ones_inside": {"top": ["3 O on 4 cations at 2.19 Å, -1.35 e", "2 O of a peroxide on 1 cation at 1.97 Å, -0.59 e", "2 O of a peroxide on 2 cations at 2.15 Å, -0.65 e"], "bottom": ["3 O on 4 cations at 2.19 Å, -1.35 e", "2 O of a peroxide on 1 cation at 1.97 Å, -0.59 e", "2 O of a peroxide on 2 cations at 2.15 Å, -0.65 e"]}, "cell_A": [[5.085, 0.0, 0.0], [0.0, 5.263, 0.0], [0.0, 0.0, 29.5]], "fractional_positions": {"O": "0.1218 0.6675 0.7631; 0.9458 0.8717 0.7616; 0.4148 0.1622 0.7500; 0.6223 0.3609 0.7451; 0.4914 0.7582 0.6795; 0.9942 0.7233 0.6759; 0.0016 0.2354 0.6726; 0.4980 0.2436 0.6587; 0.8702 0.8762 0.5989; 0.3786 0.6311 0.5983; 0.8842 0.3688 0.5739; 0.3703 0.1240 0.5707; 0.0030 0.7604 0.5080; 0.5058 0.7386 0.5070; 0.9975 0.2386 0.4930; 0.5004 0.2604 0.4920; 0.1332 0.6240 0.4293; 0.6192 0.8687 0.4260; 0.1250 0.1310 0.4016; 0.6334 0.3761 0.4011; 0.0055 0.7435 0.3413; 0.5018 0.7354 0.3274; 0.5095 0.2233 0.3241; 0.0123 0.2584 0.3205; 0.8808 0.8613 0.2549; 0.0883 0.6626 0.2500; 0.5569 0.3726 0.2384; 0.3811 0.1683 0.2369", "Zr": "0.7391 0.0159 0.7117; 0.2628 0.4731 0.7112; 0.7445 0.5249 0.6316; 0.2402 0.9658 0.6309; 0.7468 0.0310 0.5397; 0.2504 0.4656 0.5393; 0.2530 0.9656 0.4607; 0.7566 0.5311 0.4603; 0.2635 0.4659 0.3691; 0.7592 0.0249 0.3684; 0.2407 0.9732 0.2888; 0.7643 0.5160 0.2883"}}, "notes_on_the_results": {"doubts": ["The bare film that its change counts from is only metastable, 0.33 J/m² over one that has left the phase, in r²SCAN+rVV10."]}, "run_times": ["a crystal's r²SCAN+rVV10 relaxation in VASP, with steps from PET-MAD, 2 runs (12 to 24 atoms): 274 to 554 s each on 16 vCPUs (AMD EPYC).", "a search of the faces with the learned potential PET-MAD, 5 runs (36 to 40 atoms): 123 to 404 s each on 16 vCPUs (AMD EPYC, Intel Xeon).", "a film's r²SCAN+rVV10 relaxation in VASP, with steps from PET-MAD, 5 runs (36 to 40 atoms): 351 to 1,278 s each on 16 vCPUs (AMD EPYC, Intel Xeon).", "relaxations with the learned potential PET-MAD, 8 runs (36 to 40 atoms): 41 to 71 s each on 8 vCPUs (AMD EPYC, Intel Xeon).", "a film's single points in VASP, in r²SCAN+rVV10, r²SCAN, PBEsol and the LDA, with Bader's charges by critic2, 2 runs (36 to 40 atoms): 603 to 702 s each on 16 vCPUs (AMD EPYC, Intel Xeon).", "a film's r²SCAN+rVV10 single point in VASP, as a triplet (40 atoms): 2,292 s on 16 vCPUs (AMD EPYC).", "a film's one-shot HSE06 single point in VASP, after one in r²SCAN+rVV10, 2 runs (36 to 40 atoms): 485 to 584 s each on 16 vCPUs (AMD EPYC).", "a film's HSE06 single point in VASP, after one in r²SCAN+rVV10, 2 runs (36 to 40 atoms): 2,006 to 2,772 s each on 32 vCPUs (AMD EPYC, Intel Xeon).", "a crystal's single points in VASP, in r²SCAN+rVV10, r²SCAN, PBEsol and the LDA, with Bader's charges by critic2 (24 atoms): 333 s on 8 vCPUs (AMD EPYC).", "a crystal's one-shot HSE06 single point in VASP, after one in r²SCAN+rVV10, 2 runs (24 atoms): 216 to 330 s each on 16 vCPUs (AMD EPYC).", "a crystal's HSE06 single point in VASP, after one in r²SCAN+rVV10, 3 runs (12 to 24 atoms): 1,148 to 4,087 s each on 32 vCPUs (AMD EPYC).", "a crystal's single points in VASP, in r²SCAN+rVV10, r²SCAN, PBEsol and the LDA, with Bader's charges by critic2, 2 runs (12 to 24 atoms): 179 to 523 s each on 16 vCPUs (AMD EPYC).", "a crystal's one-shot HSE06 single point in VASP, after one in r²SCAN+rVV10 (12 atoms): 197 s on 8 vCPUs (AMD EPYC).", "a molecule's r²SCAN+rVV10 relaxation in VASP, with steps from PET-MAD, and its single points in the other functionals (2 atoms): 832 s on 16 vCPUs (AMD EPYC)."]}